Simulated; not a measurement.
{"formula": "Nb2Co3Ga", "space_group": "P6_3/mmc", "property": "electric field gradients and quadrupole couplings", "method": {"name": "r²SCAN", "program": "dft", "known_error": "In our tests on 74 crystals, none a known magnet or with a U, 83 quadrupole couplings lay typically 10% from the measured ones, but small ones can be far off, and in four salts with nearly degenerate d orbitals Fe's Mössbauer splittings were mostly 1.6 to 3 times too large."}, "notes": ["The gradients are for atoms at rest. Vzz is the tensor's principal value of largest size. A coupling is the size of eQVzz/h, for the isotope's tabulated quadrupole moment Q (Stone, IAEA, INDC(NDS)-0833, 2021).", "The gradients are those of the magnetic state, whose order, uneven filling of the orbitals or slight distortion can give a site a gradient or an asymmetry that the structure's symmetry forbids. Where it makes a site's atoms differ, the largest is given. An NQR line leaves out the hyperfine field of that order, which would split it.", "The remaining notes are on the crystal's structure and ground state.", "r²SCAN puts the magnetic metals Cr, Fe and Co too low in energy beside many of their compounds, so one that has been made can seem unstable, most of all where that element is among its competing phases.", "r²SCAN can give a metal moments that are too large, or that the real one lacks, and can choose the wrong order."], "caution": "Some of these results are doubtful; see the notes after them.", "values": {"sites": {"Nb": {"Vzz_1e21_V_per_m2": -3.63, "asymmetry": 0.0, "isotope": "93Nb", "quadrupole_coupling_size_MHz": 28.1, "highest_NQR_line_MHz": 4.68}, "Co": {"Vzz_1e21_V_per_m2": -2.29, "asymmetry": 0.11, "isotope": "59Co", "quadrupole_coupling_size_MHz": 23.2, "highest_NQR_line_MHz": 4.97}, "Ga": {"Vzz_1e21_V_per_m2": -0.29, "asymmetry": 0.0, "Vzz_axis": "along c", "isotope": "69Ga", "quadrupole_coupling_size_MHz": 1.2, "highest_NQR_line_MHz": 0.599}}}, "structure": {"cell": {"a": 4.833, "c": 8.137}, "sites": [["Nb", "4f", "1/3", "2/3", 0.0695], ["Co", "6h", 0.8275, 0.655, 0.25], ["Ga", "2a", 0, 0, 0]], "relaxed_in": "r²SCAN", "starting_structure": "a calculated one from the Materials Project"}, "ground_state": {"method": "r²SCAN", "program": "dft", "energy_above_hull_meV_per_atom": 55, "magnetic_order": "ferromagnetic"}, "notes_on_the_results": {"notes": ["By Löwdin's projections, Ga's p orbital along the axis of Vzz holds 0.97 electrons, and the two across it 0.95 each on average. These counts move charge from anions to cations, so they compare only between sites with like neighbours, and to about 0.03 electron. In our tests an imbalance of under 0.2 electron followed the gradient poorly.", "At Nb and Co, a coarser mesh of k-points may change the gradient by up to a quarter, or by 0.04 × 10²¹ V/m² where it is small."]}, "run_times": {"this_property": ["r²SCAN single point with electric field gradients, 2 runs (12 atoms, spin-polarised): 45 s (600 k-points) and 59 s (1,352 k-points) on 16 vCPUs (Intel Xeon).", "r²SCAN single point (12 atoms, 600 k-points, spin-polarised): 32 s on 16 vCPUs (Intel Xeon).", "Together these used 36 vCPU-minutes."]}}